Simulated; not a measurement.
{"formula": "Pd6Zn2As", "space_group": "P4_2/mnm", "property": "orbital make-up of the electronic states", "method": {"name": "r²SCAN, with Löwdin's projections of the states", "program": "our DFT code", "known_error": "In our tests on 61 crystals, our DFT code and VASP agreed within 0.05 eV on a centre and 1 point on a share nine times in ten, but another choice of orbitals often changes a share by 10 to 60% of itself, and typically moves a centre by 0.1 eV, or by 0.3 for an early metal's d and 0.7 for a metal's p."}, "notes": ["Our DFT code projects the states on free atoms' orbitals, made orthogonal by Löwdin's method, and our own script averages over energy, so counts and shares are approximate.", "A shell's centre is the mean energy of the middle 80% of its filled states, over all its element's atoms, and its marks are the means around their 10% and 90% points. Its count includes its share of the bonds, so a formally empty shell has one too.", "In our tests against measurement (in arXiv:1505.05245 and arXiv:2007.11150), r²SCAN put the d states of Zn and Cd 1.6 to 3.2 eV too high.", "Energies are from the Fermi level, and states are counted down to −12 eV, or −17 for Zn 3d, As 4s and As 4p. A shell may have gaps between its marks, so its centre is a mean and needn't be a level. Weight in a distant band can pull a mark far out, and the centre too.", "Densities of states are of both spins, and are converged to about 5%, except beside narrow peaks and in dips. Those at the Fermi level are averaged over about 0.1 eV, so beside a steep edge they take in its tail.", "The rest of the states lies in shells that aren't named, such as most elements' outer s, or in no orbital, as between the atoms. Most metals' empty p shells aren't projected on, so their neighbours' counts and shares take in part of that weight."], "structure": {"cell": {"a": 7.974, "c": 4.134}, "sites": [["Pd", "4f", 0.3736, 0.3736, 0], ["Pd", "8i", 0.0254, 0.3217, 0], ["Zn", "4g", 0.2951, 0.7049, 0], ["As", "2a", 0, 0, 0]], "relaxed_in": "r²SCAN", "starting_structure": "a calculated one from the Alexandria database"}, "values": {"filled_shells": {"Pd 4d": {"electrons_per_atom": 9.4, "centre_eV": -2.94, "lower_mark_eV": -5.0, "upper_mark_eV": -1.2}, "Zn 3d": {"electrons_per_atom": 10.0, "centre_eV": -7.34, "lower_mark_eV": -7.5, "upper_mark_eV": -6.6}, "As 4s": {"electrons_per_atom": 1.6, "centre_eV": -12.14, "lower_mark_eV": -13.2, "upper_mark_eV": -3.0}, "As 4p": {"electrons_per_atom": 3.4, "centre_eV": -5.38, "lower_mark_eV": -7.6, "upper_mark_eV": -1.2}}, "states_at_the_fermi_level_per_eV_per_atom": 0.38, "mean_states_per_eV_per_atom_in_ranges_from_the_fermi_level": {"−1.5 to 0 eV": 0.76, "−0.3 to 0 eV": 0.48, "0 to 0.3 eV": 0.39, "0 to 1.5 eV": 0.33}, "shares_at_the_fermi_level_percent": {"Pd 4d": 55, "As 4p": 16, "As 4s": 3, "the rest": 26}, "states_at_the_fermi_level_per_eV_per_atom_of_its_element": {"Pd 4d": 0.31, "Zn 3d": 0.008, "As 4s": 0.097, "As 4p": 0.54}}, "ground_state": {"method": "r²SCAN", "program": "our DFT code", "energy_above_hull_meV_per_atom": 67, "magnetic_order": "none"}, "notes_on_the_results": {"notes": ["Within 1.5 eV of the Fermi level the density of states, per eV and atom and averaged over about 0.1 eV, is highest (1.69) at the lower end of that range. Within 1.5 eV of the Fermi level it is lowest (0.26) at +1.00 eV."]}, "run_times": {"this_property": ["Our DFT code, r²SCAN single point with density of states (18 atoms, 225 k-points, 1,296-point k-mesh for the density of states): 91 s on 16 vCPUs (Intel Xeon)."]}}